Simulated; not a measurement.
{"formula": "BaRh2B2", "space_group": "I4/mmm", "property": "surface energy and work function", "of": {"face": "(0 0 1)", "termination": "half a plane of Ba, with B at 2.09 Å beneath it as cut"}, "method": {"name": "r²SCAN on a slab", "program": "dft", "known_error": "In our r²SCAN tests, work functions were 0.2 eV too low on average and up to 0.7 (37 faces of 16 crystals), and five elements' mean surface energies within 21% of measurement; compounds' are untested."}, "notes": ["Those differ slightly, which adds to the error of any difference between the runs, and can by itself fail a check.", "The surface stress is rough: in our test on one face of a metal, it went from 0.8 to 1.9 N/m with the mesh and the thickness.", "The cut leaves half of one plane on each side, and a face that ends in a whole plane can have very different values.", "The cut breaks 26.2 Ba–B (3.47 Å), 26.2 Ba–Rh (3.46 Å) and 13.1 Ba–Ba (3.91 Å) bonds per nm², besides 6.5 Ba–B (3.63 Å) contacts, for the two new faces together.", "The slab is bare and stoichiometric. A learned potential (PET-OMat) chose its cut and starting positions, from which r²SCAN relaxed it. A reconstruction may have been missed, and no other thickness was tried."], "caution": "The crystal's structure or ground state is in some doubt; see the notes after the results.", "structure": {"cell": {"a": 3.909, "c": 11.441}, "sites": [["Ba", "2a", 0, 0, 0], ["Rh", "4d", 0, 0.5, 0.25], ["B", "4e", 0, 0, 0.3172]], "relaxed_in": "r²SCAN", "starting_structure": "a measured one from the Crystallography Open Database", "slab": {"atoms": 30, "thickness_A": 17.2, "surface_cell": {"a": 5.53, "b": 5.53, "gamma": 90.0}}}, "values": {"surface_energy_J_per_m2": 0.87, "work_function_eV": 2.1, "tensile_surface_stress_averaged_over_directions_N_per_m": 0.5, "outer_atoms_move_out_from_slab_middle_A": {"Ba": -0.28}}, "ground_state": {"method": "r²SCAN", "program": "dft", "energy_above_hull_meV_per_atom": 0, "magnetic_order": "none"}, "notes_on_the_results": {"notes": ["The remaining notes are on the crystal's structure and ground state.", "Learned potentials relaxed some other structures of this formula and put them higher, and DFT didn't calculate them, so one may still be lower."]}, "run_times": {"this_property": ["The learned potential PET-OMat, first guess at the structure, which DFT may not use (5 atoms): 10 s on 4 vCPUs (AMD EPYC).", "The learned potential PET-OMat, screening and relaxations of candidate slabs, 3 runs (at most 112 atoms): from 28 s (1 face) to 1.8 min (12 faces) on 16 vCPUs (AMD EPYC), summing to 3.0 min.", "r²SCAN relaxation in a fixed cell, 4 runs (cell with vacuum): from 25 s (20 atoms, 60 k-points, 6 steps) to 56 s (30 atoms, 50 k-points, 5 steps) on 16 vCPUs (AMD EPYC), summing to 2.6 min.", "r²SCAN single point (30 atoms, 100 k-points, cell with vacuum): 87 s on 16 vCPUs (AMD EPYC).", "r²SCAN single point, 5 runs: from 18 s (10 atoms, 1,200 k-points) to 60 s (40 atoms, 63 k-points, cell with vacuum) on 16 vCPUs (AMD EPYC), summing to 3.4 min.", "r²SCAN single point, 2 runs (5 atoms): 45 s (3,528 k-points) and 64 s (2,352 k-points) on 4 vCPUs (AMD EPYC).", "Together these used 2.9 vCPU-hours.", "These runs were for 4 cuts of its faces together."]}}